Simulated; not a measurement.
{"material": "amorphous Al₃₅Hf₃₃Ti₃₂ oxide", "family": "amorphous high-κ oxides", "design": {"base": "Al", "second": "Ti", "second_percent": 32, "third": "Hf", "third_percent": 33, "fourth": null, "fourth_percent": 0, "nitrogen": 0}, "nominal_atomic_percent": {"Al": 12.39, "Hf": 11.68, "O": 64.6, "Ti": 11.33}, "method": "One cell of this glass, which learned potentials quenched from the melt and DFT then relaxed. One cell's values scatter about the glass's. Springs kept the hot anions from pairing. So fast a quench leaves more disorder than a real glass has, and the composition may really crystallise or unmix. VASP then calculated the cells in r²SCAN+rVV10 at one k-point, without spin. A cell counts as relaxed if no force is over 0.15 eV/Å. A learned potential proposes how the ions follow a strain or a field, and directions in which it slides are pinned. That can leave one cell's modulus a fifth too high. The moduli are Voigt's averages, an upper bound. Neighbours are counted within 1.32 times the cation's usual distance to its three nearest anions, and their means are over the cations. The mean bond length averages each kind of bond's median. The formation energy is from the elements' crystals and molecules, whose runs had their own cutoff and k-meshes, with no correction. The electrons' responses are plain r²SCAN's. The spectrum is of independent electrons on a finer mesh, with the empty bands raised by HSE06's shift. Tauc's line is fitted where α is 30,000 to 200,000 per cm, and no gap is given where it ends well below the cells' lowest transitions. The index is at 633 nm, from ε∞ in a finite field, with that spectrum's dispersion.", "check_against_measurements": {"summary": "Against measurements on dense films and bulk glasses of oxides and oxynitrides, this method's mean error, and its root-mean-square error in a change, were: density 1% low and 5% (45 cases); Young's modulus 18% low and 21% (29 cases); index 1% high and 3% (34 cases); dielectric constant κ 3% low and 37% (76 cases); Tauc gap 13% low and 23% (31 cases, and 1 with no value). Over amorphous materials of all sorts, they were 1% high and 2% for 50 bond lengths, and 1% high and 13% for 53 coordination numbers. No formation energy or thermal conductivity was compared.", "properties": {"density": {"bar": "met", "least_change_taken_as_resolved": "12%"}, "Young's modulus": {"bar": "missed, with an error in a change of 21% (23% among films), against a bar of 11% and 64% for predicting no change", "least_change_taken_as_resolved": "26%"}, "refractive index": {"bar": "missed, with an error in a change of 4.1% among films, against a bar of 3.5% and 19% for predicting no change", "least_change_taken_as_resolved": "7%"}, "dielectric constant κ": {"bar": "missed, with an error in a change of 37% (45% among films), against a bar of 15% and 90% for predicting no change", "least_change_taken_as_resolved": "57%"}, "Tauc gap": {"bar": "missed, with an error in a change of 23%, against a bar of 9% and 39% for predicting no change", "least_change_taken_as_resolved": "26%"}, "mean bond length": {"bar": "missed, with an error in a change of 2.7% among films, against a bar of 2% and 22% for predicting no change", "least_change_taken_as_resolved": "4%"}, "mean coordination number": {"bar": "missed, with an error in a change of 13% (15% among films), against a bar of 10% and 69% for predicting no change", "least_change_taken_as_resolved": "17%"}}}, "atoms_in_the_cell": {"Al": 12, "Hf": 12, "O": 64, "Ti": 11}, "density_g_per_cm3": 6.026, "youngs_modulus_gpa": 162.156, "mean_coordination": 5.571, "mean_bond_length_angstrom": 1.978, "formation_energy_ev_per_atom": -3.42, "static_dielectric_constant": 18.659, "refractive_index": 2.102, "tauc_gap_ev": 3.855, "bulk_modulus_gpa": 146.144, "shear_modulus_gpa": 61.653, "electronic_dielectric_constant": 4.249, "hse06_gap_between_levels_at_gamma_ev": 3.733, "failures": [], "structure_from_the_learned_potential": {"cubic_cell_side_angstrom": 10.366, "positions_angstrom": {"Al": [[0.804, 6.753, 8.854], [2.404, 3.993, 9.092], [5.392, 0.405, 4.641], [7.339, 6.908, 1.21], [2.833, 6.101, 6.857], [0.061, 2.624, 5.444], [9.83, 5.329, 1.571], [7.784, 2.788, 3.677], [7.02, 2.448, 6.38], [3.47, 3.529, 1.37], [4.027, 7.321, 4.63], [7.451, 8.629, 5.516]], "Hf": [[4.412, 8.746, 2.112], [10.156, 10.072, 0.043], [3.193, 2.764, 5.956], [5.006, 5.812, 9.553], [4.561, 8.826, 7.602], [0.433, 8.586, 6.379], [8.986, 5.487, 6.471], [5.095, 2.093, 8.654], [1.629, 4.999, 4.033], [6.812, 3.306, 0.834], [5.344, 5.04, 3.055], [6.591, 9.861, 10.284]], "O": [[7.21, 4.316, 3.184], [0.123, 8.832, 1.811], [2.371, 2.236, 1.867], [3.09, 2.705, 8.055], [8.23, 7.254, 10.104], [0.271, 10.162, 7.794], [7.604, 1.893, 2.179], [4.403, 5.197, 7.692], [3.797, 1.164, 4.729], [5.14, 3.303, 1.947], [5.198, 2.67, 6.652], [0.463, 6.019, 0.215], [0.728, 6.531, 2.759], [8.968, 1.974, 6.454], [1.769, 7.535, 7.377], [8.171, 9.861, 1.254], [6.783, 1.699, 4.736], [5.928, 9.525, 5.804], [3.262, 4.712, 2.802], [9.744, 7.07, 5.194], [9.651, 7.036, 7.822], [10.268, 1.215, 1.388], [9.346, 1.547, 9.246], [1.656, 2.987, 4.399], [6.944, 1.26, 7.741], [3.895, 8.987, 4.144], [1.813, 5.392, 8.259], [2.257, 9.842, 6.296], [1.72, 0.45, 9.784], [5.944, 3.806, 9.397], [3.056, 7.506, 1.347], [5.108, 5.073, 5.015], [8.729, 4.144, 0.593], [2.636, 4.599, 5.9], [4.54, 10.027, 0.438], [7.272, 6.914, 6.019], [9.415, 4.376, 8.111], [0.879, 8.311, 9.825], [3.441, 4.715, 10.363], [5.944, 10.204, 3.005], [10.251, 4.458, 5.409], [6.182, 5.555, 1.008], [8.633, 9.24, 6.683], [4.141, 7.532, 9.016], [0.952, 0.802, 3.886], [8.669, 6.574, 2.294], [5.111, 7.041, 3.242], [6.316, 8.929, 8.495], [1.048, 3.294, 9.906], [3.924, 0.313, 8.077], [1.317, 1.952, 6.617], [8.487, 9.603, 9.216], [4.452, 7.22, 6.336], [3.876, 2.206, 10.359], [2.783, 10.094, 2.286], [9.419, 2.338, 3.978], [2.447, 6.684, 4.892], [6.446, 1.482, 10.247], [7.322, 4.25, 6.32], [6.161, 8.209, 1.095], [8.286, 9.044, 3.962], [6.673, 6.292, 8.341], [0.866, 8.814, 4.398], [0.36, 4.11, 2.48]], "Ti": [[9.718, 3.349, 9.519], [5.884, 5.569, 6.572], [2.333, 10.189, 4.245], [7.941, 7.741, 8.467], [9.899, 7.845, 3.474], [1.953, 0.662, 7.787], [7.733, 0.141, 2.818], [1.285, 7.512, 1.136], [2.991, 0.777, 0.713], [8.73, 0.609, 7.699], [0.638, 2.22, 2.661]]}}, "structure_relaxed_by_dft": {"cubic_cell_side_angstrom": 10.344, "positions_angstrom": {"Al": [[0.765, 6.712, 8.832], [2.438, 3.925, 9.159], [5.282, 0.317, 4.624], [7.256, 6.902, 1.273], [3.001, 6.143, 7.207], [0.165, 2.544, 5.403], [9.768, 5.347, 1.581], [7.755, 2.811, 3.702], [7.063, 2.333, 6.362], [3.449, 3.535, 1.401], [3.969, 7.439, 4.605], [7.418, 8.533, 5.477]], "Hf": [[4.365, 8.748, 2.111], [10.123, 10.076, 0.083], [3.345, 3.083, 5.914], [5.091, 5.722, 9.5], [4.572, 8.808, 7.496], [0.425, 8.537, 6.333], [8.982, 5.426, 6.43], [5.112, 2.077, 8.636], [1.578, 5.143, 4.062], [6.794, 3.309, 0.897], [5.243, 5.018, 3.083], [6.564, 9.851, 10.278]], "O": [[7.143, 4.298, 3.117], [0.099, 8.821, 1.781], [2.386, 2.227, 1.912], [3.188, 2.802, 8.001], [8.135, 7.187, 10.127], [0.294, 10.161, 7.669], [7.61, 1.907, 2.19], [4.507, 5.051, 7.625], [3.771, 1.248, 4.807], [5.101, 3.276, 1.969], [5.281, 2.579, 6.657], [0.382, 6.026, 0.195], [0.623, 6.524, 2.669], [9.0, 1.88, 6.427], [1.711, 7.439, 7.303], [8.13, 9.875, 1.268], [6.807, 1.604, 4.708], [5.919, 9.455, 5.838], [3.215, 4.756, 2.757], [9.771, 7.011, 5.157], [9.598, 6.976, 7.807], [10.308, 1.194, 1.484], [9.352, 1.504, 9.259], [1.81, 3.134, 4.41], [6.979, 1.187, 7.769], [4.018, 9.142, 4.194], [1.889, 5.392, 8.434], [2.332, 9.75, 6.277], [1.692, 0.462, 9.732], [5.981, 3.793, 9.389], [3.035, 7.529, 1.287], [4.981, 4.65, 5.027], [8.703, 4.143, 0.602], [2.545, 4.915, 5.957], [4.486, 10.03, 0.471], [7.199, 6.773, 5.765], [9.416, 4.323, 8.085], [0.839, 8.304, 9.768], [3.522, 4.705, 0.014], [5.906, 10.214, 2.957], [10.247, 4.403, 5.407], [6.124, 5.548, 1.015], [8.581, 9.111, 6.681], [4.025, 7.312, 8.727], [0.947, 1.009, 4.196], [8.583, 6.573, 2.335], [5.093, 7.036, 3.294], [6.241, 8.819, 8.543], [1.048, 3.258, 9.935], [3.955, 0.285, 8.103], [1.429, 2.019, 6.625], [8.475, 9.543, 9.215], [4.427, 7.114, 6.248], [3.797, 2.224, 10.312], [2.708, 10.092, 2.346], [9.405, 2.427, 3.967], [2.392, 6.91, 4.439], [6.398, 1.481, 10.267], [7.357, 4.148, 6.217], [6.091, 8.201, 1.098], [8.222, 9.004, 3.945], [6.721, 6.23, 8.178], [0.745, 8.936, 4.362], [0.356, 4.125, 2.466]], "Ti": [[9.697, 3.324, 9.519], [5.91, 5.468, 6.436], [2.318, 10.272, 4.254], [7.938, 7.699, 8.495], [9.845, 7.865, 3.453], [2.008, 0.672, 7.697], [7.683, 0.175, 2.848], [1.254, 7.5, 1.093], [2.94, 0.796, 0.707], [8.758, 0.541, 7.684], [0.657, 2.296, 2.709]]}}, "run_times": ["melt and quench on the learned potential PET-MAD-S 1.6 (with VASP's single points, to correct its pressure), 6 runs (96 to 99 atoms): 4,574 to 11,087 s each on 4 vCPUs (AMD EPYC, Intel Xeon).", "r²SCAN+rVV10 relaxation in VASP, 6 runs (96 to 99 atoms): 399 to 2,365 s each on 16 vCPUs (AMD EPYC, Intel Xeon).", "r²SCAN response to a field in VASP, 4 runs (96 to 99 atoms): 947 to 1,832 s each on 16 vCPUs (AMD EPYC).", "r²SCAN+rVV10 force constants in VASP, 4 runs (96 to 99 atoms): 583 to 1,343 s each on 16 vCPUs (AMD EPYC, Intel Xeon).", "r²SCAN+rVV10 elastic constants in VASP, 6 runs (96 to 99 atoms): 980 to 4,953 s each on 16 vCPUs (AMD EPYC, Intel Xeon).", "HSE06 levels in VASP, 4 runs (96 to 99 atoms): 232 to 322 s each on 16 vCPUs (AMD EPYC, Intel Xeon).", "r²SCAN optical spectrum in VASP, 4 runs (96 to 99 atoms): 665 to 987 s each on 16 vCPUs (AMD EPYC, Intel Xeon)."]}